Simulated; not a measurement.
{"formula": "SrPdAu2Ge", "space_group": "Imm2", "property": "orbital make-up of the electronic states", "method": {"name": "r²SCAN, with Löwdin's projections of the states", "program": "our DFT code", "known_error": "In our tests on 61 crystals, our DFT code and VASP agreed within 0.05 eV on a centre and 1 point on a share nine times in ten, but another choice of orbitals often changes a share by 10 to 60% of itself, and typically moves a centre by 0.1 eV, or by 0.3 for an early metal's d and 0.7 for a metal's p."}, "notes": ["Our DFT code projects the states on free atoms' orbitals, made orthogonal by Löwdin's method, and our own script averages over energy, so counts and shares are approximate.", "A shell's centre is the mean energy of the middle 80% of its filled states, over all its element's atoms, and its marks are the means around their 10% and 90% points. Its count includes its share of the bonds, so a formally empty shell has one too.", "Energies are from the Fermi level, and states are counted down to −12 eV, or −17 for Ge 4s and Ge 4p. A shell may have gaps between its marks, so its centre is a mean and needn't be a level. Weight in a distant band can pull a mark far out, and the centre too.", "Densities of states are of both spins, and are converged to about 5%, except beside narrow peaks and in dips. Those at the Fermi level are averaged over about 0.1 eV, so beside a steep edge they take in its tail.", "The rest of the states lies in shells that aren't named, such as most elements' outer s, or in no orbital, as between the atoms. Most metals' empty p shells aren't projected on, so their neighbours' counts and shares take in part of that weight.", "The empty d shell of Sr is projected on for the shares, and not for the counts.", "The d shell of Sr is wide enough to take in part of the neighbours' states, so its weight at the Fermi level can be too high.", "These states are calculated without spin–orbit coupling, which would split Au 5d."], "values": {"filled_shells": {"Pd 4d": {"electrons_per_atom": 9.4, "centre_eV": -2.88, "lower_mark_eV": -4.9, "upper_mark_eV": -1.6}, "Au 5d": {"electrons_per_atom": 9.7, "centre_eV": -4.77, "lower_mark_eV": -5.9, "upper_mark_eV": -3.0}, "Ge 4s": {"electrons_per_atom": 1.6, "centre_eV": -9.0, "lower_mark_eV": -10.3, "upper_mark_eV": -2.1}, "Ge 4p": {"electrons_per_atom": 3.2, "centre_eV": -3.42, "lower_mark_eV": -6.2, "upper_mark_eV": -0.4}}, "states_at_the_fermi_level_per_eV_per_atom": 0.4, "mean_states_per_eV_per_atom_in_ranges_from_the_fermi_level": {"−1.5 to 0 eV": 0.39, "−0.3 to 0 eV": 0.46, "0 to 0.3 eV": 0.39, "0 to 1.5 eV": 0.4}, "shares_at_the_fermi_level_percent": {"Ge 4p": 31, "Sr 4d": 16, "Pd 4d": 15, "Au 5d": 10, "Ge 4s": 3, "the rest": 24}, "states_at_the_fermi_level_per_eV_per_atom_of_its_element": {"Sr 4d": 0.33, "Pd 4d": 0.3, "Au 5d": 0.11, "Ge 4s": 0.057, "Ge 4p": 0.63}}, "structure": {"cell": {"a": 4.22, "b": 4.448, "c": 11.206}, "sites": [["Sr", "2a", 0, 0, 0], ["Pd", "2b", 0, 0.5, 0.2462], ["Au", "2a", 0, 0, 0.4047], ["Au", "2b", 0, 0.5, 0.7399], ["Ge", "2a", 0, 0, 0.6297]], "relaxed_in": "r²SCAN", "starting_structure": "a calculated one from the Alexandria database"}, "ground_state": {"method": "r²SCAN", "program": "our DFT code", "energy_above_hull_meV_per_atom": 62, "magnetic_order": "none"}, "notes_on_the_results": {"notes": ["Within 1.5 eV of the Fermi level the density of states, per eV and atom and averaged over about 0.1 eV, is highest (0.75) at −0.45 eV. It stays above half of that from −0.68 to +1.28 eV. Within 1.5 eV of the Fermi level it is lowest (0.16) at −1.05 eV."]}, "run_times": {"this_property": ["Our DFT code, r²SCAN single point with density of states, 2 runs (5 atoms, 9×9×9 k-mesh, 17×17×17 k-mesh for the density of states): 54 to 55 s each on 16 vCPUs (Intel Xeon).", "Of these, the runs added for the analysis of the shells (methods run: r²SCAN) used 15 vCPU-minutes.", "Of these, the runs added for the analysis of the Fermi level (methods run: r²SCAN) used 14 vCPU-minutes.", "A calculation may also rest on runs that weren't added for it."]}}